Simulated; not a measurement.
{"formula": "BaBr2", "space_group": "Pnma", "property": "the gap in a hybrid whose exact exchange follows the crystal's screening at every distance", "method": {"name": "a range-separated dielectric-dependent hybrid, starting from the crystal as relaxed in r²SCAN+rVV10", "program": "dft", "run_in": "DD-RSH-CAM with spin–orbit coupling", "in_general": "DD-RSH-CAM (Chen et al., 2018, Phys. Rev. Materials 2, 073803) has full exact exchange at short range, and at long range a share 1/ε∞, by r²SCAN. Elements beyond Ni bring spin–orbit coupling, except beside some lanthanides. Zero-point motion is omitted. On 37 semiconductors without O or Cu, at measured cells, its mean error was 0.16 eV, and plain HSE06's 0.22. Many oxides' gaps are 0.5 to 1 eV too wide. The DFT code gives the permittivity, the screening and the levels. Our own scripts fit the range, and find the band edges, taking levels between the k-mesh's points from a like hybrid of shorter range."}, "structure": {"cell": {"a": 8.232, "b": 4.932, "c": 9.921}, "sites": [["Ba", "4c", 0.2487, 0.25, 0.1199], ["Br", "4c", 0.0292, 0.25, 0.8294], ["Br", "4c", 0.1438, 0.25, 0.4312]], "relaxed_in": "r²SCAN+rVV10", "starting_structure": "a measured one from the Crystallography Open Database"}, "values": {"band_gap_by_DD-RSH-CAM_in_eV": 6.48, "excess_of_the_least_direct_gap_over_the_band_gap_by_DD-RSH-CAM_in_eV": 0, "electronic_permittivity_by_r²SCAN": 3.49, "inverse_range_of_the_screening_in_Å⁻¹": 1.23}, "notes_on_the_results": {"notes": ["The DFT code calculated the crystal as relaxed in r²SCAN+rVV10, with no atom moved, and made its orbitals self-consistent in the dielectric-dependent hybrid DD-RSH-CAM. Here its share of exact exchange falls from 100% at short range to 28.7% at long range, and the rest is PBE's. The share is half way down when two electrons are 0.39 Å apart.", "The share at long range is the inverse of the electronic permittivity, which by perturbation theory in r²SCAN is 3.49, the mean of the principal values 3.46, 3.49 and 3.51.", "The inverse range, μ = 1.23 Å⁻¹, is fitted to the screening, as calculated at 1674 wavevectors in the random-phase approximation on r²SCAN's bands.", "Band gap in DD-RSH-CAM, with spin–orbit coupling: 6.48 eV, direct, at Γ. Without the coupling the band gap is 6.66 eV. The change that the coupling makes was found on a coarser k-mesh."]}, "run_times": {"this_calculation": ["r²SCAN DFPT permittivity and Born charges with their ground state (12 atoms, 24 k-points, 96-point k-mesh for the field's response in a reduced basis): 1.8 min on 16 vCPUs (Intel Xeon).", "RPA@r²SCAN dielectric matrix at one q-point with its ground state (12 atoms, 2 k-points, 1,680 empty bands, 150 eV screening cutoff): 29 s on 16 vCPUs (AMD EPYC).", "DD-RSH-CAM single point, 2 runs (12 atoms): 35 s (16 k-points) and 75 s (8 k-points) on 16 vCPUs (AMD EPYC).", "DD-RSH-CAM's screened stand-in single point with band energies, 2 runs (12 atoms, bands at 5 k-points): 54 s (8 k-points) and 72 s (16 k-points) on 16 vCPUs (AMD EPYC).", "r²SCAN+SOC single point with band energies (12 atoms, 16 k-points, with a search for the band edges over many further k-points): 3.6 min on 16 vCPUs (AMD EPYC).", "DD-RSH-CAM+SOC single point (12 atoms, 8 k-points): 2.1 min on 16 vCPUs (AMD EPYC).", "Together these used 3.2 vCPU-hours."]}}